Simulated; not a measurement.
{"film": "amorphous InGaZnO₄", "defect": "an oxygen vacancy", "method": "Plane-wave PAW DFT in VASP 6.6.1, with the potentials In_d, Ga_d_GW, Zn, O and H, at 450 eV, in a periodic amorphous cell of about 72 metal atoms, made self-consistent at the one k-point (¼, ¼, ¼). Each run begins with a rough one in PBEsol, which in a charged cell gives a BRMIX warning, as it starts from neutral atoms. Every run is a single point at a structure that r²SCAN relaxed in our DFT code, in a cell that a learned potential had quenched. A defect's structure is a minimum from a search about one site. It needn't be the lowest there, nor its charge the stable one. The cell has one defect for about 100 O, and a uniform background cancels any charge. Its O are matched to the perfect film's by the least movement, which also names any vacant site, and a distance from the defect is from the nearest of that site and its H. r²SCAN and LAK are meta-GGAs, and HSE06 is a screened hybrid. A hyperfine coupling, as ESR or ENDOR sees it, is between the cell's one unpaired electron and a nucleus, with the atoms at rest, scalar relativity and no spin–orbit coupling. It has an isotropic (Fermi contact) part and a dipolar one, and its principal values include both. The core's polarisation is included for O, and left out for the metals. The nuclear g-factors are 5.586 for ¹H, −0.758 for ¹⁷O, 1.231 for ¹¹⁵In, 1.344 for ⁶⁹Ga and 0.350 for ⁶⁷Zn, from PySCF's table. An atom's spin is that within its own sphere, so the atoms' spins add up to less than one, and H's small sphere holds only about 37% of a neutral H atom's. The spread is the share of the atoms over which the spin lies, by the participation ratio of their spins' sizes. The pattern's standard deviation is that in field of all the ESR lines together, resolved splittings included, from the couplings of all the cell's In, Ga and H, taken as those isotopes, over all directions, at a g of 2 and in a much greater field. It isn't one line's width, and where one nucleus gives most of it, ESR may see separate lines. In, Ga and Zn count as bonded to O within 2.65, 2.35 and 2.5 Å, and to H within 2.45, 2.2 and 2.25, and H to O within 1.3.", "film's_making": "The film is modelled by 8 cubic, periodic and stoichiometric cells of 168 atoms, with no surface and no hydrogen of their own. A learned potential cooled each from a melt, at 10 K/ps from 1,900 to 700 K, at no pressure. r²SCAN relaxed the cells to zero pressure, though a cube keeps a shear stress of about 1 GPa, and aged them: it put a vacancy (neutral, and +2) or a proton at each O, or a hydride beside each metal atom, relaxed, undid that and relaxed again, and kept any form that was over 0.04 eV lower with no O–O or metal–metal bond. A wider search can still find lower ones. A sputtered or ALD film isn't made so, and its structure may differ.", "known_errors": "Such a form is almost never the stable one, and many sites have none. Of about 2,100, 99% lay over the mean of the two neighbouring charges in HSE06, and a neutral H atom by 1.7 to 3.2 eV. In eight small radicals in r²SCAN, each element's largest principal values were on average within 3% of those of PySCF with all electrons. In another, whose spin lies in a p orbital of O, r²SCAN's isotropic part there was 50% too large, and HSE06's 4%. At a Zn with spin in its d shell, the core's term that is left out can exceed the isotropic coupling. In six defects' cells in r²SCAN, four k-points moved the largest isotropic coupling by at most 3%, though in three the gap closed, so a larger cell, which wasn't tried, might not hold the electron so. LAK's and HSE06's values are at r²SCAN's structure, and would differ at their own. No second code has repeated a film.", "lab_check": "Against the largest principal values at ten nuclei, of interstitial Zn in ZnSe, H in CaF₂, muonium in MgO and the radicals ZnH, GaO and InO, HSE06's median miss was 5%, with eight within 30%, which passes our bars of 15% and three quarters. r²SCAN's was 5%, and LAK's 6%. But the only Ga and In among them, in GaO and InO, were 46 and 68% too small in HSE06, 30 and 44% in r²SCAN, and 10 and 12% in LAK. We found no measured coupling of a vacancy, or in a film.", "series": "Hyperfine couplings: oxygen vacancies in amorphous InGaZnO₄", "cell": {"name": "cell 5, site 96", "atoms_with_no_defect": "In24 Ga24 Zn24 O96", "side_Å": 12.84, "film's_density_g/cm³": 5.84}, "charge": "+1", "metals_about_the_vacant_site_in_the_perfect_film": "InGa2Zn", "atoms_within_4_Å_of_the_defect_or_described_below,_by_their_numbers_in_this_cell,_xyz_in_Å": "the vacant site: 0.00 0.00 0.00; Ga 27: -1.49 -0.79 0.73; O 144: 1.78 0.82 -0.45; Zn 51: 1.40 -0.88 -1.37; In 18: 1.43 0.73 1.62; Ga 43: 0.16 2.12 -0.85; O 104: -0.29 -1.52 -2.05; O 125: -2.21 0.84 1.17; O 103: -1.53 1.66 -1.39; O 157: 0.30 2.63 0.94; O 164: -1.28 -1.48 2.39; O 75: -2.65 -1.60 -0.50; O 111: 1.79 -1.10 2.56; Ga 45: -1.38 -2.84 -1.28; O 162: 0.18 1.14 3.24; O 156: 1.07 2.46 -2.42; In 7: -1.46 2.43 2.35; O 128: 2.60 -2.28 -1.27; In 17: -3.44 1.29 -0.42; O 133: 1.73 -0.18 -3.42; Ga 34: -0.13 -0.80 -3.76; O 106: -1.01 -3.70 0.34; In 3: 3.87 1.66 -0.45", "about_this_form": ["In r²SCAN this form's highest filled level lies over the conduction edge or within 0.6 eV of it, so in a larger cell the band may take its electrons."], "electrons": "one more than O²⁻, OH⁻, H⁻ and H₂ need", "spin's_spread": {"r²SCAN": 0.062, "LAK": 0.056, "HSE06": 0.048}, "atom_with_the_most_spin_in_its_sphere": {"r²SCAN": "Ga 27", "LAK": "Ga 27", "HSE06": "Ga 27"}, "nuclei,_which_are_any_H_and_the_atoms_with_the_most_spin_or_contact_density": [{"nucleus": "⁶⁹Ga of atom 27", "neighbours": "O at 1.81, 1.84 and 1.87 Å; nearest metal Ga at 2.87 Å", "from_the_defect_Å": 1.84, "in_the_perfect_film": "O at 1.82, 1.85, 1.85 and 1.86 Å; nearest metal Zn at 2.98 Å", "moved_from_there_Å": 0.14, "spin_in_s,_p_and_d": {"r²SCAN": "0.081 0.079 0.008", "LAK": "0.086 0.082 0.007", "HSE06": "0.086 0.084 0.010"}, "isotropic_coupling_MHz": {"r²SCAN": 1580, "LAK": 1693, "HSE06": 1647}, "principal_values_MHz": {"r²SCAN": [1526, 1529, 1684], "LAK": [1633, 1636, 1811], "HSE06": [1590, 1593, 1760]}}, {"nucleus": "¹⁷O of atom 125", "neighbours_(and_how_many_O_each_metal_has)": "Ga at 1.84 Å (3 O), In at 2.06 Å (5 O), In at 2.11 Å (6 O)", "from_the_defect_Å": 2.64, "in_the_perfect_film": "Ga at 1.85 Å (4 O), In at 2.06 Å (5 O), In at 2.13 Å (6 O)", "moved_from_there_Å": 0.21, "spin_in_s,_p_and_d": {"r²SCAN": "0.005 0.042 0.000", "LAK": "0.005 0.046 0.000", "HSE06": "0.006 0.043 0.000"}, "isotropic_coupling_MHz": {"r²SCAN": -46.9, "LAK": -48.1, "HSE06": -50.0}, "principal_values_MHz": {"r²SCAN": [-38.2, -38.4, -64.0], "LAK": [-39.4, -39.4, -65.5], "HSE06": [-40.9, -41.1, -68.1]}}, {"nucleus": "¹⁷O of atom 164", "neighbours_(and_how_many_O_each_metal_has)": "Ga at 1.81 Å (3 O), Zn at 1.95 Å (4 O), In at 2.05 Å (5 O)", "from_the_defect_Å": 3.09, "in_the_perfect_film": "Ga at 1.82 Å (4 O), Zn at 1.95 Å (4 O), In at 2.05 Å (5 O)", "moved_from_there_Å": 0.1, "spin_in_s,_p_and_d": {"r²SCAN": "0.006 0.039 0.000", "LAK": "0.006 0.044 0.000", "HSE06": "0.007 0.040 0.000"}, "isotropic_coupling_MHz": {"r²SCAN": -55.6, "LAK": -57.7, "HSE06": -58.2}, "principal_values_MHz": {"r²SCAN": [-47.4, -47.7, -71.5], "LAK": [-49.1, -49.4, -74.4], "HSE06": [-49.4, -50.0, -75.0]}}, {"nucleus": "¹¹⁵In of atom 18", "neighbours": "O at 2.08, 2.09, 2.10, 2.20 and 2.32 Å; nearest metal In at 3.10 Å", "from_the_defect_Å": 2.28, "in_the_perfect_film": "O at 2.10, 2.10, 2.12, 2.21, 2.29 and 2.40 Å; nearest metal Ga at 2.90 Å", "moved_from_there_Å": 0.2, "spin_in_s,_p_and_d": {"r²SCAN": "0.014 0.007 0.005", "LAK": "0.012 0.006 0.006", "HSE06": "0.017 0.009 0.006"}, "isotropic_coupling_MHz": {"r²SCAN": 436, "LAK": 356, "HSE06": 475}, "principal_values_MHz": {"r²SCAN": [423, 425, 460], "LAK": [342, 343, 382], "HSE06": [459, 461, 505]}}, {"nucleus": "¹¹⁵In of atom 3", "neighbours": "O at 2.03, 2.08, 2.09, 2.25 and 2.49 Å; nearest metal Ga at 3.23 Å", "from_the_defect_Å": 4.23, "in_the_perfect_film": "O at 2.03, 2.04, 2.04 and 2.09 Å; nearest metal Ga at 3.24 Å", "moved_from_there_Å": 0.33, "spin_in_s,_p_and_d": {"r²SCAN": "0.009 0.004 0.000", "LAK": "0.008 0.004 0.000", "HSE06": "0.009 0.004 0.000"}, "isotropic_coupling_MHz": {"r²SCAN": 274, "LAK": 221, "HSE06": 249}, "principal_values_MHz": {"r²SCAN": [270, 270, 281], "LAK": [217, 218, 229], "HSE06": [244, 245, 257]}}, {"nucleus": "¹¹⁵In of atom 17", "neighbours": "O at 2.06, 2.08, 2.11, 2.14 and 2.17 Å; nearest metal Ga at 3.07 Å", "from_the_defect_Å": 3.7, "in_the_perfect_film": "O at 2.06, 2.08, 2.10, 2.10 and 2.20 Å; nearest metal Ga at 3.15 Å", "moved_from_there_Å": 0.27, "spin_in_s,_p_and_d": {"r²SCAN": "0.003 0.000 0.000", "LAK": "0.002 0.000 0.000", "HSE06": "0.003 0.000 0.000"}, "isotropic_coupling_MHz": {"r²SCAN": 80.6, "LAK": 60.9, "HSE06": 74.4}, "principal_values_MHz": {"r²SCAN": [80.1, 80.4, 81.2], "LAK": [60.5, 60.7, 61.6], "HSE06": [73.8, 74.2, 75.2]}}], "ESR_pattern's_standard_deviation_mT": {"whole": {"r²SCAN": 84.9, "LAK": 81.6, "HSE06": 87.3}, "without_the_nucleus_that_adds_most": {"r²SCAN": 56.8, "LAK": 45.5, "HSE06": 57.3}}, "run_times": ["r²SCAN single point with spin, and hyperfine couplings, in VASP (167 atoms): 2,095 s on 16 vCPUs (AMD EPYC).", "LAK single point with spin, and hyperfine couplings, in VASP (167 atoms): 1,718 s on 16 vCPUs (Intel Xeon).", "HSE06 single point with spin, and hyperfine couplings, in VASP (167 atoms): 3,610 s on 32 vCPUs (AMD EPYC)."]}